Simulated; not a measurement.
{"property": "core-level binding energies and their shifts (XPS)", "surface": "hydroxylated monoclinic HfO₂(001), with 7.6 bridging OH per nm²", "species": "MeOH (methanol), adsorbed whole. Its O is bonded to 1 Hf of the surface. It donates 1 hydrogen bond.", "structure_from": "r²SCAN+rVV10 in our DFT code relaxed it, after a search with a learned potential. It's the lowest structure found in which the adsorbate stays whole, and its reactions, which may lead lower, weren't searched for. In that functional it lies at -1.15 eV from the clean slab and the free adsorbate.", "series": ["Core levels after adsorption of water and the alcohols, ROH, on hydroxylated monoclinic HfO₂(001), with 7.6 bridging OH per nm², changing the group R", "Core levels after adsorption of MeOH on hydroxylated HfO₂, changing its form and face", "Core levels after adsorption of MeOH on monoclinic HfO₂(001), changing how the surface is ended"], "slab": "The slab was cut from the bulk crystal, with 4 trilayers, of which the lowest is held. Water was split on it, at places that were sought with the learned potential PET-MAD and ranked in r²SCAN+rVV10. Its back has the same ending, which is held too. Here its cell has 20 H, 73 O, 32 Hf and C in all, on 1.06 nm², which makes 0.95 of the added species per nm².", "definition": "A binding energy is the energy that takes one electron out of that atom's core shell, with the other electrons relaxed and the nuclei held, as in the main line of an X-ray photoelectron spectrum (XPS). It counts from the clean face's vacuum level, with the substrate's own lines held where they are on the clean face, as spectra are aligned in practice. A measured spectrum counts from the sample's Fermi level, and so lies several eV lower, so it's the distances between the lines here, the substrate's included, that compare with one. A shift is this line less the other, so that a positive one is a higher binding energy. Its initial-state part is the change in the depth of the shell's Kohn–Sham level without a hole, and its final-state part is the rest, which is negative where the hole is better screened. Satellites, multiplets and vibrations are left out.", "method": "Plane-wave PAW DFT in VASP 6.6.1, in r²SCAN, HSE06 and PBEsol, all on that one structure, with a cutoff of 450 eV, real-space projectors, Gaussian smearing of 0.05 eV, the Γ point, and the Coulomb kernel cut off across the vacuum. The PAW files are H, O, Hf_sv_GW and C. Each energy is the difference of two self-consistent total energies, with and without the hole (ΔSCF). The hole is spherical and has no spin, and the rest of the core is frozen. The runs have no spin. The electron leaves the slab. Our own classical correction turns the thin slab, with a hole in every cell, into a thick solid with one hole. It treats the hole as a charge in a layered dielectric (after Komsa and Pasquarello, Phys. Rev. Lett. 110, 095505, 2013), whose permittivity is the slab's own answer to a field in r²SCAN. With a hole the bands' fillings are held, with few or no empty bands, so VASP's warnings of too few bands and of their order are expected. The energy is minimised until a step gains under 3 meV, or for at most 16 steps (twice, if those still gain over 30), in PBEsol from the ground state's orbitals, and then in each other functional from the last one's. That aims at the state which grows out of the ground state, though where the hole pulls an empty level down, electrons can drift into it. Charges are Bader's, from critic2, and count the hole's own. They're only a rough guide to a shift, since a hole makes its atom's basin swell, and the border between two atoms of one element moves easily. So a species' gain of Bader electrons overstates what the hole draws from the slab, most of all where its atom is bonded to the surface. A bond here is a distance within about 0.4 Å of the sum of two covalent radii.", "scale": "The calculation gives only differences, so each functional is made to match one measured line of each element, which no shift depends on: O 1s at 539.9 eV in H2O gas (as given by Ozaki et al., 2016); C 1s at 290.84 eV in CH4 gas (as given by Wang and Chong, 2025); Hf 4f7/2 at 14.2 eV from the Fermi level in hafnium (as given by the X-Ray Data Booklet), with HSE06 made to match r²SCAN on HfCl4 gas instead. ", "known_errors": "Our lab check was on OH, water and small molecules on oxides, half of them on TiO₂. r²SCAN missed 14 measured shifts between two lines of one element in one sample by 0.30 eV on average, or 11% of their mean size (HSE06 by 0.31 eV and PBEsol by 0.29 eV), and by 1.1 at most, and had the right sign in 14 of the 14 of 0.2 eV or more. It missed 4 distances between lines of unlike elements by 0.34 eV on average, or 0.16% (HSE06 by 0.26 eV and PBEsol by 0.53 eV), and by 0.5 at most. That met our own marks. It had no case like this one, with such a species on this sort of substrate, so these values' errors may be larger. A transition metal's own line in a compound is less sure: r²SCAN missed 6 measured shifts of Ti, Cr, Fe and Co between gases by 0.45 eV on average, or 18% (HSE06 by 0.30 eV). The scale of Hf is set in a metallic crystal, and carries over to other materials less well. On such scales r²SCAN's binding energies of gases were off from measurements by -0.1 to +0.1 eV for Sn, -1.2 to -0.3 eV for Ti, -1.1 to -0.3 eV for Cr, +0.3 to +0.4 eV for Fe and +0.2 to +0.9 eV for Co (at most 0.3%), and no other element was tested. A distance between such a line and another element's has that error too, and shifts between like compounds should be surer. On the molecules by which we chose the PAW files, r²SCAN's shifts differed on average from those of all-electron PySCF, whose whole core relaxes, by 0.03 eV for O (2%; 8 molecules; 0.05 eV in the final-state part alone), 0.05 eV for C (1%; 10 molecules; 0.03 eV in the final-state part alone) and 0.04 eV for Hf (2%; 3 molecules; 0.25 eV in the final-state part alone). In tests on a few insulators and semiconductors, a line moved by 0.03 eV on average and 0.16 at most with the holes twice as far apart, at the same coverage (21 holes, in PBEsol); by 0.03 eV on average and 0.10 at most with a thicker slab (9 holes, in PBEsol); by 0.01 eV on average and 0.08 at most with a finer k-mesh (15 holes, in PBEsol); by 0.03 eV on average and 0.13 at most with a cutoff of 600 eV and exact projectors (9 holes, in r²SCAN). Between our thin slabs of one compound, the distance of the substrate's own lines from each other varies by up to about 0.4 eV (0.7 in SrTiO₃). No shift of a surface species from a free molecule was checked against measurements, and such a one also has the error of the face's vacuum level. The lines are for this coverage, and include the field of the species in the other cells. In three PBEsol tests outside metals, a quarter of the coverage moved a line by 0.14 to 0.37 eV, or 14 to 27% of the species' change to the vacuum level. A line also depends on its structure: bonds 0.02 Å shorter moved one molecule's Hf 4f by 0.22 eV.", "substrate": {"about": "Its own lines are of a hole on one atom near the clean slab's middle, which is only 5 Å under its outermost atoms, moved by their initial-state shifts to the mean of that element's atoms there.", "binding_energy_eV": {"Hf 4f7/2": {"r²SCAN": 21.39, "HSE06": 21.39, "PBEsol": 21.0}, "O 1s": {"r²SCAN": 535.3, "HSE06": 535.31, "PBEsol": 535.4}}, "standard_deviation_of_those_atoms'_levels_in_r²SCAN_eV": {"Hf": 0.03, "O": 0.16}, "electronic_permittivity_in_the_slab's_middle_in_r²SCAN": 4.3, "change_of_the_vacuum_level_from_the_clean_face's_in_r²SCAN_eV": -0.54}, "lines": [{"line": "O 1s", "atom": "O1", "which_is": "O in MeOH, bonded to H and C, and to Hf of the surface", "atoms_like_it_with_itself": 1, "bond_lengths_ang": {"H": [0.99], "C": [1.44], "surface Hf": [2.36]}, "hydrogen_bonds": ["donated to O, 1.89 Å from the H"], "height_over_the_clean_face's_outermost_heavy_atom_ang": 0.8, "binding_energy_eV": {"r²SCAN": 538.76, "HSE06": 538.79, "PBEsol": 538.74}, "shifts": [{"from": "the substrate's own line", "eV": {"r²SCAN": 3.46, "HSE06": 3.47, "PBEsol": 3.34}, "initial-state_part_in_r²SCAN_eV": 1.93, "final-state_part_in_r²SCAN_eV": 1.53}, {"from": "free MeOH's O bonded to H and C", "eV": {"r²SCAN": -0.34, "HSE06": -0.31, "PBEsol": -0.44}, "initial-state_part_in_r²SCAN_eV": 1.73, "final-state_part_in_r²SCAN_eV": -2.07}], "in_r²SCAN": {"bader_charge_without_and_with_the_hole_e": [-1.25, -0.78], "species'_gain_of_bader_electrons_with_the_hole": 0.18, "correction_for_the_hole's_images_already_included_eV": 3.31}}, {"line": "C 1s", "atom": "C2", "which_is": "C in MeOH, bonded to 3 H and O", "atoms_like_it_with_itself": 1, "bond_lengths_ang": {"H": [1.09, 1.09, 1.09], "O": [1.44]}, "height_over_the_clean_face's_outermost_heavy_atom_ang": 2.1, "binding_energy_eV": {"r²SCAN": 292.15, "HSE06": 292.22, "PBEsol": 292.02}, "shifts": [{"from": "free MeOH's C bonded to 3 H and O", "eV": {"r²SCAN": -0.35, "HSE06": -0.3, "PBEsol": -0.46}, "initial-state_part_in_r²SCAN_eV": 1.01, "final-state_part_in_r²SCAN_eV": -1.36}], "in_r²SCAN": {"bader_charge_without_and_with_the_hole_e": [0.44, -0.6], "species'_gain_of_bader_electrons_with_the_hole": 0.12, "correction_for_the_hole's_images_already_included_eV": 3.52}}, {"line": "Hf 4f7/2", "atom": "Hf3", "which_is": "surface Hf bonded to 6 O, and to O of the species", "atoms_like_it_with_itself": 1, "bond_lengths_ang": {"O": [1.98, 2.06, 2.12, 2.15, 2.19, 2.24], "species O": [2.36]}, "height_over_the_clean_face's_outermost_heavy_atom_ang": -1.1, "binding_energy_eV": {"r²SCAN": 21.45, "HSE06": 21.45, "PBEsol": 21.06}, "shifts": [{"from": "the substrate's own line", "eV": {"r²SCAN": 0.06, "HSE06": 0.07, "PBEsol": 0.06}, "initial-state_part_in_r²SCAN_eV": -0.17, "final-state_part_in_r²SCAN_eV": 0.23}], "in_r²SCAN": {"bader_charge_without_and_with_the_hole_e": [2.64, 2.79], "correction_for_the_hole's_images_already_included_eV": 2.95}}], "agreement_of_the_functionals": {"shifts_whose_sign_they_agree_on": 3, "shifts_whose_sign_they_disagree_on": 0, "other_shifts_within_0.1_eV_of_zero_in_one_or_more": 1, "their_mean_span": "0.11 eV, or 10% of the shifts' mean size"}, "clean_face's_top_atoms'_binding_energies_in_r²SCAN_eV": ["O bonded to H and 2 Hf, 0.0 Å deep: 536.45", "Hf bonded to 6 O, 1.2 Å deep: 21.38", "Hf bonded to 7 O, 1.5 Å deep: 21.54", "O bonded to 2 Hf, 0.3 Å deep: 534.67", "O bonded to 3 Hf, 1.7 Å deep: 535.20", "O bonded to 4 Hf, 2.8 Å deep: 535.68", "O bonded to H and 2 Hf, 0.7 Å deep: 536.60"], "structure": {"about": "In Å, with z along the outward normal. The atoms with lines are numbered, and the rest of the species and the slab's nearest atoms follow.", "cell_ang": [[10.179, 0.0, 0.0], [0.0, 10.368, 0.0], [0.0, 0.0, 24.0]], "atoms": ["O1 0.00 0.00 0.00", "C2 -0.32 -0.50 1.31", "Hf3 -1.03 -0.90 -1.93", "H -1.40 -0.56 1.36", "H 0.12 -1.48 1.47", "H 0.05 0.20 2.07", "H 0.98 0.07 -0.12", "O 2.60 0.12 -1.08", "H 1.38 -1.58 -1.01", "O -2.55 0.08 -1.12", "O 0.22 0.60 -2.60", "O -1.58 -2.38 -3.33", "O -1.89 -2.49 -0.76", "O 0.77 -2.08 -1.57", "O -2.07 0.13 -3.63", "H -1.25 1.99 -0.43", "H -1.33 -3.18 -0.39", "H -3.72 -1.26 -1.14", "Hf 1.97 1.61 -2.32", "Hf -3.14 1.59 -2.29", "O -1.83 2.63 -0.85", "Hf -3.10 -3.56 -2.26", "Hf -0.50 1.23 -4.56", "O 0.79 3.22 -1.48", "H 3.80 2.01 -0.41", "O 3.19 -2.51 -0.82", "O -4.34 -1.94 -1.50", "Hf -2.71 -1.39 -4.97", "O 3.25 2.66 -0.85"]}, "run_times": ["the ground state of a slab in VASP, in PBEsol and then r²SCAN and then HSE06, with its answer to a field (126 atoms): 1,715 s on 16 vCPUs (AMD EPYC).", "a core hole of a slab in VASP, in PBEsol and then r²SCAN and then HSE06, 3 runs (126 atoms): 1,139 to 2,129 s each on 16 vCPUs (AMD EPYC, Intel Xeon)."]}